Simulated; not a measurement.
{"formula": "CuTi2S4", "space_group": "Fd-3m", "property": "phonon-limited electrical resistivity", "method": {"name": "An attempt at harmonic phonons and their coupling to the electrons by linear response in r²SCAN, without spin–orbit coupling, and then at the Boltzmann equation, whose result our own script scales to the converged plasma energy", "program": "dft", "known_error": "In our tests it gave 0.35 to 1.6 times the measured resistivities of 37 compounds, and typically 0.85 times."}, "notes": ["The remaining notes are on the crystal's structure and ground state.", "Without a U, r²SCAN can turn an insulating sulfide or selenide with moments into a metal, as r²SCAN did GaV₄S₈ in our tests, though most such metals had no gap in HSE06 either."], "caution": "Some of these results are doubtful; see the notes after them.", "structure": {"origin_choice": 2, "cell": {"a": 9.982}, "sites": [["Cu", "8a", 0.125, 0.125, 0.125], ["Ti", "16d", 0.5, 0.5, 0.5], ["S", "32e", 0.2547, 0.2547, 0.2547]], "relaxed_in": "r²SCAN", "starting_structure": "a measured one from the Crystallography Open Database"}, "values": {"resistivity_300K_microohm_cm": null}, "ground_state": {"method": "r²SCAN", "program": "dft", "energy_above_hull_meV_per_atom": 0, "magnetic_order": "ferromagnetic"}, "notes_on_the_results": {"notes": ["No value is given. The ground state has moments, which a run in PBEsol didn't keep, and this calculation is of the crystal without them.", "The run's numbers follow all the same. They may be far off.", "The DFT code relaxed the crystal again in r²SCAN, where its volume is 0.2% smaller. Linear response gave its harmonic phonons and their coupling to the electrons, on a mesh that stands for a supercell 14 Å wide. The electrons' smearing of 0.4 eV, with which the phonons were calculated, can hide a weak charge-density wave. For the sums over the Fermi surface, the phonons and their coupling were interpolated onto a much denser mesh.", "By the Boltzmann equation, phonons give a perfect crystal 102 μΩ cm at 300 K.", "Carriers, in r²SCAN: a plasma energy of 2.69 eV, 0.70 states per eV per atom at the Fermi level, and a root mean square speed of 0.27 × 10⁶ m/s. The density of states is averaged over much less than 0.1 eV, and a mean over that range differs from it.", "Scattering: λ = 0.58, and λ_tr = 0.70 with each collision counted by how much it turns the current. Half of λ_tr comes from phonons under 22.4 meV. The lifetime, by Drude's formula, is 6.60 fs.", "In μΩ cm, the resistivity is 1207 λ_tr over the square of the plasma energy in eV, times 0.93 for how fully 300 K excites the phonons, and times 0.95 for the rest: the current favours the states that scatter least, and the bands change within kT of the Fermi level. With only the temperature and the phonons' excitation changed, as in Ziman's formula, it rises by 0.379% per K at 300 K, and falls to 13 μΩ cm at 77 K, where that formula errs high. Half of the resistivity at 77 K comes from phonons under 13.4 meV.", "The mean free path, weighted by the current, is 2.17 nm. That is so short that a real crystal's resistivity would begin to saturate, below this value. A square wire 8 nm wide along an edge of the cubic cell would have 119 μΩ cm, if its walls scatter every electron diffusely. Wires in other directions may differ: in our two tests on cubic metals, they gave up to 7% more in NiAl, and about twice as much in ReO₃.", "By Drude's formula, the resistivity is scaled from the plasma energy on the Fermi surface's mesh to the converged one. The mean free path isn't scaled, and its change with the mesh isn't given. With an eighth of the points on the mesh for the Fermi surface, the resistivity comes out 5% higher, and the wire's differs by 5%. That is usually mostly the coarser mesh's own error, and no error bar. The full mesh's density of states is within 3% of the converged one. The phonons' own mesh wasn't refined.", "The Fermi level lies on a narrow peak, where the density of states is 26% above its mean over about 0.2 eV either way. The smeared phonons don't feel that peak, and scattering would wash it out, so λ may be too high. Spin fluctuations are left out, and if they are strong here they would add to the resistivity.", "The remaining notes are on the crystal's structure and ground state.", "Only estimates put some other structures of this formula higher, so one may still be lower. They rest partly on a stored DFT result in the DFT code's r²SCAN+rVV10, shifted by a fit to the scale of the DFT code's r²SCAN, and partly on a structure that a learned potential relaxed, and DFT didn't.", "DFT often gives a metal weak moments that the real one lacks, so this one's may not be real."]}, "run_times": {"this_property": ["r²SCAN single point, 2 runs (14 atoms): 6 s (4×4×4 k-mesh) and 13 s (7×7×7 k-mesh) on 4 vCPUs (AMD EPYC).", "r²SCAN relaxation (14 atoms, 6×6×6 k-mesh, 4 steps): 9 s on 16 vCPUs (AMD EPYC).", "r²SCAN DFPT electron–phonon coupling with its ground state, Boltzmann resistivity and Eliashberg equations (14 atoms, 4×4×4 k-mesh, 2×2×2 q-mesh, 12×12×12 fine k- and q-mesh): 50 min on 16 vCPUs (AMD EPYC).", "Together these used 13 vCPU-hours."]}}